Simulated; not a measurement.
{"title": "The binding of Al–Al pairs in Ir", "host": {"structure": "face-centred cubic", "space_group": "Fm-3m (225)", "sites_in_the_supercell": 108, "its_shortest_side_Å": 11.6}, "method": "Plane-wave PAW DFT in VASP 6.6.1, at 0 K and with no zero-point energy, in one periodic supercell of the ideal crystal. The learned potential PET-MAD proposed starts, and r²SCAN relaxed them. PBEsol and RPBE are single points on those structures, scaled to each one's own volume, and might themselves prefer others. All three share r²SCAN's corrections for a denser k-mesh and for elastic images. Relaxations were at a fixed lattice, at 420 eV on a 2×2×2 shifted mesh. The pairs' began shaken, and any symmetry that they nearly ended with was then made exact. The guests' values are from final single points at 500 eV, on a 4×4×4 shifted mesh, with Gaussian smearing of 0.2 eV extrapolated to none. The denser mesh is 6×6×6 shifted, with r²SCAN's density held, so VASP warns of its stress and forces, which aren't used. The potential relaxed 15 placings of the pair, and r²SCAN 3 of those: the nearest few, and the potential's lowest. So a lower form, or a bound one further apart, can have been missed. No run with a guest had spin.", "definitions": "A binding energy is the total energy of the two lone guests' cells, less that of the pair's cell and the perfect one, so it's positive where they attract. It's corrected for each cell's elastic energy with its periodic images, by point dipoles in an anisotropic continuum, from r²SCAN's stresses and stiffness in all three methods. Each guest is on the site that r²SCAN found lowest for it alone, of those listed as tried, and may shift in a pair. Only the lowest place of each sort is given, and another, such as a second kind of void, can lie within 0.03 eV. The host lacks only the atoms that the guests replace. No further vacancy, antisite or third guest takes part, and nothing precipitates, though any of those may lie far lower. Spins are collinear, with no spin–orbit coupling. A relaxation volume is that by which the free crystal would swell, and a moment is that in the atom's own sphere. A guest's neighbours are the host's atoms up to 0.35 Å beyond its nearest. A lone guest's offset of under 0.1 Å from its site may only be left from a shaken start.", "lab_check": "Pairs of two substitutional guests narrowly missed one of our marks against measurements. For five first-neighbour pairs of In in Cu and Ag, measured by perturbed angular correlation (tabulated by Baumvol et al., Phys. Rev. B 22, 5115), r²SCAN's mean error is 0.032 eV, or 29% of their mean binding, where the mark was 30%. But its mean error in their differences is 78% of the mean difference, where the mark was 70%. The sign is right in those five, and in five of six others of In in Ag (measured by Sternik and Królas). The sixth, In–Mn, attracts in the lab, while r²SCAN finds next to no binding. No other host, and no non-metal guest, was checked.", "known_errors": "The cell's size is probably the largest error. Going from 108 to 256 atoms moved r²SCAN's binding energy of the closest pair by 0.004 eV (2%) for Al–Al in Cu and 0.005 (10%) for Cu–Cu in Al, but by 0.08 (48%) for Ti–O in Al, whose greatest fell by 0.06 (60%). So one of under about 0.1 eV may be the cell's, even where the methods agree. Relaxing at the coarser settings can leave 0.02 eV, which is 20% of a weak binding of 0.1 eV. In five cases, denser meshes moved r²SCAN's by up to 0.024 eV (at most 14% of a case's largest), and the other two methods', with the shared correction, by up to 0.04 (at most 42%). In two, a higher cutoff with harder datasets moved them by up to 0.008 eV (5%). Those tests moved a lone guest's relaxation volume by up to 1.3 Å³ (20%). A harder search with the same potential, from another seed, found no lower pair in 6 of 6 cases. All these tests were in Al or Cu, but for one of the self-consistent mesh in Mo. Halving the smearing moves a binding energy by 0.005 eV on average (5% of a weak one), and by up to 0.025. No second code has repeated these values.", "host's_volume_per_atom_Å³": {"r²SCAN": 14.3, "PBEsol": 14.09, "RPBE": 14.69}, "lone_guests_in_r²SCAN": {"Al": {"site": "in place of Ir", "neighbours_Å": "12 Ir at 2.71", "off_its_site_Å": 0.0, "Bader_charge": 2.24, "relaxation_volume_Å³": -0.8, "principal_elastic_dipoles_eV": [-2.0, -2.0, -2.0]}}, "pairs": [{"distance_Å": 2.82, "binding_energy_eV": {"r²SCAN": -0.162, "PBEsol": -0.14, "RPBE": -0.144}, "of_which_the_corrections_eV": {"for_images": 0.001, "to_the_densest_mesh": 0.017}, "r²SCAN": {"their_sites'_distance_Å": 2.72, "shared_neighbours": 4, "change_in_relaxation_volume_Å³": 0.2, "host's_largest_move_Å": 0.03, "first Al": {"neighbours_Å": "1 Ir at 2.68, 4 Ir at 2.70, 2 Ir at 2.71, 4 Ir at 2.72", "off_its_site_Å": 0.05, "Bader_charge": 2.21}, "second Al": {"neighbours_Å": "1 Ir at 2.68, 4 Ir at 2.70, 2 Ir at 2.71, 4 Ir at 2.72", "off_its_site_Å": 0.05, "Bader_charge": 2.21}}}, {"distance_Å": 3.83, "binding_energy_eV": {"r²SCAN": -0.142, "PBEsol": -0.119, "RPBE": -0.119}, "of_which_the_corrections_eV": {"for_images": 0.0, "to_the_densest_mesh": 0.015}, "r²SCAN": {"their_sites'_distance_Å": 3.85, "shared_neighbours": 4, "change_in_relaxation_volume_Å³": 0.1, "host's_largest_move_Å": 0.01, "first Al": {"neighbours_Å": "4 Ir at 2.71, 4 Ir at 2.72, 4 Ir at 2.73", "off_its_site_Å": 0.01, "Bader_charge": 2.24}, "second Al": {"neighbours_Å": "4 Ir at 2.71, 4 Ir at 2.72, 4 Ir at 2.73", "off_its_site_Å": 0.01, "Bader_charge": 2.24}}}, {"distance_Å": 4.72, "binding_energy_eV": {"r²SCAN": -0.063, "PBEsol": -0.047, "RPBE": -0.05}, "of_which_the_corrections_eV": {"for_images": 0.001, "to_the_densest_mesh": 0.001}, "r²SCAN": {"their_sites'_distance_Å": 4.72, "shared_neighbours": 2, "change_in_relaxation_volume_Å³": 0.0, "host's_largest_move_Å": 0.02, "first Al": {"neighbours_Å": "5 Ir at 2.71, 7 Ir at 2.72", "off_its_site_Å": 0.0, "Bader_charge": 2.23}, "second Al": {"neighbours_Å": "5 Ir at 2.71, 7 Ir at 2.72", "off_its_site_Å": 0.0, "Bader_charge": 2.23}}}], "greatest_binding_energy_of_these_eV": {"r²SCAN": -0.063, "PBEsol": -0.047, "RPBE": -0.05}, "the_methods'_agreement": {"the_closest_form": "repels in r²SCAN, PBEsol and RPBE", "each_method's_lowest_form": "repels in r²SCAN, PBEsol and RPBE", "methods_that_prefer_another_form_than_r²SCAN's_by_over_0.02_eV": "none"}, "atoms_near_r²SCAN's_lowest_pair_Å": "Al 0.00 0.00 0.00; Al 1.93 1.93 -3.85; Ir 0.01 0.01 -3.84; Ir 1.91 1.91 -0.01; Ir -1.92 0.00 1.92; Ir 0.00 -1.92 1.92; Ir -1.92 0.00 -1.92; Ir 3.84 1.93 -5.77; Ir 1.93 3.84 -5.77; Ir 3.84 1.92 -1.93; Ir 0.00 -1.92 -1.92; Ir 1.92 3.84 -1.93; Ir -1.92 -1.92 0.00; Ir 3.85 3.85 -3.85; Ir 0.00 1.92 1.92; Ir 0.01 1.93 -5.78; Ir 1.92 0.00 1.92; Ir 1.93 0.01 -5.78; Ir -1.93 1.92 0.00; Ir 0.00 3.85 -3.86; Ir 3.85 0.00 -3.86; Ir 1.92 -1.93 0.00; Ir 0.00 1.93 -1.93; Ir 1.93 0.00 -1.93", "run_times": ["a reference's energy against its size, by r²SCAN in VASP (1 atoms): 72 s on 32 vCPUs (AMD EPYC).", "a reference's energy against its size, by PBEsol in VASP (1 atoms): 39 s on 32 vCPUs (AMD EPYC).", "a reference's energy against its size, by RPBE in VASP (1 atoms): 39 s on 32 vCPUs (AMD EPYC).", "a relaxation by r²SCAN at the quick settings, in VASP, 5 runs (108 atoms): 676 to 2,645 s each on 32 vCPUs (AMD EPYC).", "the strained host, for its stiffness, by r²SCAN in VASP, 6 runs (1 atoms): 313 to 358 s each on 32 vCPUs (AMD EPYC, Intel Xeon).", "tests of the perfect cell for a distortion and a moment, by r²SCAN in VASP (108 atoms): 4,508 s on 32 vCPUs (AMD EPYC).", "a single point by r²SCAN at the final settings, and on a denser mesh with its density held, in VASP, 5 runs (108 atoms): 1,777 to 6,342 s each on 32 vCPUs (AMD EPYC, Intel Xeon).", "a search with the learned potential PET-MAD, 2 runs: 48 to 87 s each on 8 vCPUs (AMD EPYC).", "a single point by PBEsol at the final settings, in VASP, 5 runs (108 atoms): 328 to 1,470 s each on 32 vCPUs (AMD EPYC, Intel Xeon).", "a single point by RPBE at the final settings, in VASP, 5 runs (108 atoms): 547 to 3,089 s each on 32 vCPUs (AMD EPYC, Intel Xeon)."]}